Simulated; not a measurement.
{"formula": "Ba2Nb3WO12", "space_group": "R-3m", "property": "magnetic ground state among collinear orders", "method": {"name": "r²SCAN+U (U = 3 eV on W)", "program": "dft", "known_error": "On oxides and halides with a U in our tests, it told rightly whether a magnet has a net moment or is an antiferromagnet in 158 of 184, missed measured ordered moments by 0.3 μB on average, and gave an order to 10 of 11 that really have none. Its competing phases and elements may have used any of our builds. Put on one zero, their energies agreed within 0.13 meV per atom in nine of ten, but about one magnetic run in fifty ended in another state."}, "notes": ["The moments are spins alone, and a site's is that within a sphere whose radius is about 0.4 of its atom's shortest bond. That holds only a third to three quarters of a 4d or 5d ion's spin.", "The values with spin–orbit coupling rest on a further run, with no atom moved and the spins started along c. All the others leave it out.", "The gap in r²SCAN+U may be too narrow, but a U on Mo or W can also open a gap in a crystal that is really a metal.", "The magnetic orders were compared without spin–orbit coupling, which is strong on W, and can change which is lowest.", "A U can give moments to a compound with one d electron that really has none, as it does the metal SrVO₃, and VO₂, whose ions really pair."], "caution": "Some of these results are doubtful; see the notes after them.", "structure": {"cell": {"a": 7.42, "c": 17.767}, "sites": [["Ba", "6c", 0, 0, 0.3267], ["Nb", "9d", 0.5, 0, 0.5], ["W", "3a", 0, 0, 0], ["O", "18h", 0.1225, 0.8775, 0.1931], ["O", "18h", 0.1293, 0.8707, 0.9413]], "relaxed_in": "r²SCAN+U (U = 3 eV on W)", "starting_structure": "a calculated one from the Alexandria database"}, "values": {"magnetic_order": "antiferromagnetic", "kind_of_order_is_decided_in_this_method": true, "net_moment_μB_per_formula_unit": 0.0, "site_moments_μB": {"W": [0.45, -0.45]}, "with_spin_orbit": {"sizes_of_spin_moments_μB": {"W": 0.42}}, "without_it_on_the_same_k_points": {"sizes_of_spin_moments_μB": {"W": 0.45}}, "list_of_orders": [{"order": "the ground state's order (spins opposed in all of the W–W pairs at 7.31 Å)", "energy_meV_per_magnetic_atom": -1.9}, {"order": "spins opposed in 2/3 of the W–W pairs at 7.31 Å", "energy_meV_per_magnetic_atom": -1.3}, {"order": "spins opposed in 1/3 of the W–W pairs at 7.31 Å", "energy_meV_per_magnetic_atom": -0.7}, {"order": "parallel spins", "energy_meV_per_magnetic_atom": 0}]}, "ground_state": {"method": "r²SCAN+U", "program": "dft", "energy_above_hull_meV_per_atom": 120}, "notes_on_the_results": {"notes": ["By their coarse meshes of k-points, the list's energies can be several meV off.", "Spins are opposed in all of the W–W pairs at 7.31 Å and in none at 7.42 Å. The spins form alternating (001) layers, 5.9 Å apart. With its spins parallel, the net moment is 1.00 μB per formula unit, which counts the spin outside the spheres too. The spins lie 7.3 Å or more apart and hardly couple, so they would be paramagnetic at all but the lowest temperatures.", "This is the lowest state found from five collinear starts. The list's distances and energies, per W, are from rougher runs with fewer k-points, on the structure relaxed from parallel spins. With the full k-points, and relaxed only where that promised a gain, this state lies 1.9 meV per W below parallel spins. Relaxing this order promised next to no gain, so its structure is the one to which the parallel start relaxed. The list leaves out the state without moments, which lies at +715.", "The electrons with a U may settle in several states, and this is the lowest that a search found in this cell. A run that starts from free atoms' orbitals, with high parallel spins, ends instead in a metal. That lies 14 meV per atom above the lowest state that a search of the orbitals finds, with both on a starting guess that a learned potential had relaxed and DFT hadn't.", "The ground state's band edges weren't searched for again with spin–orbit coupling, so its gap with that may be too wide."]}}